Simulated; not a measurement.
{"formula": "Fe2SeS3", "space_group": "Pm", "property": "band gap under pressure", "method": {"name": "r²SCAN, from cells of slightly less and more volume with the shape and atoms relaxed, at 0 K", "program": "dft", "known_error": "In our tests of r²SCAN on nine mostly stiff crystals without moments, the gap's dE/d ln V was on average 1.0 eV from the measured one and its dE/dP 7 meV per GPa, though a soft crystal's error per GPa can be many times that."}, "values": {"gap_slope_with_pressure_meV_per_GPa": 8.4, "gap_slope_with_log_volume_eV": -1.22, "least_direct_gap_slope_with_log_volume_eV": -1.41, "hydrostatic_bulk_modulus_GPa": 146}, "structure": {"cell": {"a": 4.528, "b": 3.431, "c": 5.496, "beta": 90.92}, "sites": [["Fe", "1a", 0, 0, 0], ["Fe", "1b", 0.4854, 0.5, 0.5123], ["Se", "1a", 0.7895, 0, 0.382], ["S", "1a", 0.2037, 0, 0.6358], ["S", "1b", 0.2919, 0.5, 0.1292], ["S", "1b", 0.7, 0.5, 0.8816]], "relaxed_in": "r²SCAN", "starting_structure": "a calculated one from the Open Quantum Materials Database"}, "ground_state": {"method": "r²SCAN", "program": "dft", "energy_above_hull_meV_per_atom": 31, "band_gap_eV": 1.08, "magnetic_order": "none"}, "notes_on_the_results": {"notes": ["With 2% less and more volume (steps of 0.02 in ln V), and the shape and atoms relaxed, the pressure changes by +3.05 and −2.78 GPa, which is a bulk modulus of 146 GPa. Each 1% of volume changes a by 0.34%, b by 0.34% and c by 0.32%, and the angles too.", "The r²SCAN gap changes by +25 meV when squeezed and by −24 meV when stretched, so dE/d ln V is −1.22 eV and dE/dP is 8.4 meV per GPa.", "The least direct gap changes by +28 meV when squeezed and by −28 meV when stretched, so its dE/d ln V is −1.41 eV and its dE/dP is 9.7 meV per GPa.", "The remaining notes are on the crystal's structure and ground state.", "At its size, the gap in r²SCAN is typically 20 to 40% too narrow, by our tests, and can be under half the real one."]}, "run_times": {"this_property": ["r²SCAN relaxation in a fixed cell, 7 runs (6 atoms, 420 k-points): from 9 s (3 steps) to 17 s (4 steps) on 16 vCPUs (AMD EPYC), summing to 87 s.", "r²SCAN single point with band energies, 3 runs (6 atoms, 100 k-points): from 11 s to 14 s (both of those: bands at 92 k-points) on 4 vCPUs (AMD EPYC), summing to 37 s.", "Together these used 26 vCPU-minutes."]}}